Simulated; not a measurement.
{"series": "A free film of HfO2, 6 layers of cations thick, with 4 in each, at its crystal's own lattice, doped with 1 × (1 Ba for Hf and 1 O vacancy) in the cell", "what_changes": "the phase and its face", "about": "These values are gathered from the members' own records, and the series may have further members that aren't given here. A pair of members is compared in the methods that have both. The methods disagree on it if two put it in opposite orders, each by more than any stated margin, and it's otherwise too close to tell if one is within that margin. Signs are counted likewise. A percentage is null where the mean size is within the margin. Agreement between methods doesn't show that they're right.", "quantities": [{"quantity": "the segregation energy from the middle to the top layer, in eV for each atom of the first-named dopant", "methods_and_checks": ["Single points, in VASP unless another code is named, on r²SCAN+rVV10 structures that the learned potential PET-MAD searched, at 0 K with static nuclei. One-shot HSE06 is HSE06's energy and levels on r²SCAN+rVV10's orbitals, without self-consistency. Each member is in the lowest form that was found to keep its phase and its dopants' depth, and their sites in those needn't be alike. r²SCAN+rVV10's segregation energies, against 4 estimated from annealed surfaces (Y in ZrO2 and Al2O3, Ca in MgO and Mg in Al2O3): 143% off on average (our mark is 50%), and 3 are too large in size; 4 of 4 have the right sign. This missed our marks. Their trends across dopants, and the solution energies, are unchecked. A search with twice the effort, from another seed, found a lower form, by over 0.05 eV a cell, in 3 of 35 of the dopants' depths that keep their phase. The largest gain was 1.05 eV a cell, or 70% of their mean solution energy."], "members": [{"member": "monoclinic (P2₁/c), (-111)", "r²SCAN+rVV10": -3.325, "r²SCAN": -3.312, "PBEsol": -3.071, "LDA": -3.135, "one-shot HSE06": -3.306}, {"member": "monoclinic (P2₁/c), (001)", "note": "Its record lists doubts.", "r²SCAN+rVV10": -4.175, "r²SCAN": -4.048, "PBEsol": -3.864, "LDA": -4.211, "one-shot HSE06": -3.961}, {"member": "polar orthorhombic (Pca2₁), (001), with 2 × (OH⁻ added on the polarisation's positive face and H⁺ added on its negative one)", "note": "Its record lists doubts. Its top is the polarisation's negative face.", "r²SCAN+rVV10": -2.896, "r²SCAN": -2.824, "PBEsol": -2.584, "LDA": -2.673, "one-shot HSE06": -2.725}, {"member": "polar orthorhombic (Pca2₁), (100)", "note": "Its record lists doubts.", "r²SCAN+rVV10": -3.111, "r²SCAN": -3.021, "PBEsol": -2.791, "LDA": -2.985, "one-shot HSE06": -3.0}, {"member": "tetragonal (P4₂/nmc), (101)", "note": "The film leaves its phase with the dopants in the middle, so no value here counts from that. The undoped film may have such a lower form too, whether or not its own record has found one, so this doesn't show that the dopants cause it."}], "agreement": {"margin": 0.03, "all methods": {"on_each_member's_sign": {"agree": 4, "disagree": 0}, "on_each_pair's_order": {"agree": 6, "disagree": 0}}, "r²SCAN against r²SCAN+rVV10": {"on_each_member's_sign": {"agree": 4, "disagree": 0}, "on_each_pair's_order": {"agree": 6, "disagree": 0}, "mean_difference": 0.0755, "mean_absolute_difference_as_percent_of_the_mean_size": 2.2, "mean_absolute_difference_in_changes_between_members_as_percent_of_their_mean_size": 8.9}, "PBEsol against r²SCAN+rVV10": {"on_each_member's_sign": {"agree": 4, "disagree": 0}, "on_each_pair's_order": {"agree": 6, "disagree": 0}, "mean_difference": 0.299, "mean_absolute_difference_as_percent_of_the_mean_size": 8.9, "mean_absolute_difference_in_changes_between_members_as_percent_of_their_mean_size": 4.9}, "LDA against r²SCAN+rVV10": {"on_each_member's_sign": {"agree": 4, "disagree": 0}, "on_each_pair's_order": {"agree": 6, "disagree": 0}, "mean_difference": 0.126, "mean_absolute_difference_as_percent_of_the_mean_size": 4.3, "mean_absolute_difference_in_changes_between_members_as_percent_of_their_mean_size": 20.8}, "one-shot HSE06 against r²SCAN+rVV10": {"on_each_member's_sign": {"agree": 4, "disagree": 0}, "on_each_pair's_order": {"agree": 6, "disagree": 0}, "mean_difference": 0.129, "mean_absolute_difference_as_percent_of_the_mean_size": 3.8, "mean_absolute_difference_in_changes_between_members_as_percent_of_their_mean_size": 15.9}}}, {"quantity": "the segregation energy from the middle to the second layer, in eV for each atom of the first-named dopant", "methods_and_checks": ["Single points, in VASP unless another code is named, on r²SCAN+rVV10 structures that the learned potential PET-MAD searched, at 0 K with static nuclei. One-shot HSE06 is HSE06's energy and levels on r²SCAN+rVV10's orbitals, without self-consistency. Each member is in the lowest form that was found to keep its phase and its dopants' depth, and their sites in those needn't be alike. r²SCAN+rVV10's segregation energies, against 4 estimated from annealed surfaces (Y in ZrO2 and Al2O3, Ca in MgO and Mg in Al2O3): 143% off on average (our mark is 50%), and 3 are too large in size; 4 of 4 have the right sign. This missed our marks. Their trends across dopants, and the solution energies, are unchecked. A search with twice the effort, from another seed, found a lower form, by over 0.05 eV a cell, in 3 of 35 of the dopants' depths that keep their phase. The largest gain was 1.05 eV a cell, or 70% of their mean solution energy."], "members": [{"member": "monoclinic (P2₁/c), (-111)", "r²SCAN+rVV10": -0.432, "r²SCAN": -0.324, "PBEsol": -0.345, "LDA": -0.46, "one-shot HSE06": -0.272}, {"member": "monoclinic (P2₁/c), (001)", "note": "Its record lists doubts.", "r²SCAN+rVV10": -1.584, "r²SCAN": -1.555, "PBEsol": -1.63, "LDA": -1.75, "one-shot HSE06": -1.634}, {"member": "polar orthorhombic (Pca2₁), (100)", "note": "Its record lists doubts.", "r²SCAN+rVV10": -0.723, "r²SCAN": -0.733, "PBEsol": -0.813, "LDA": -0.931, "one-shot HSE06": -0.907}, {"member": "tetragonal (P4₂/nmc), (101)", "note": "The film leaves its phase with the dopants in the middle, so no value here counts from that. The undoped film may have such a lower form too, whether or not its own record has found one, so this doesn't show that the dopants cause it."}], "agreement": {"margin": 0.03, "all methods": {"on_each_member's_sign": {"agree": 3, "disagree": 0}, "on_each_pair's_order": {"agree": 3, "disagree": 0}}, "r²SCAN against r²SCAN+rVV10": {"on_each_member's_sign": {"agree": 3, "disagree": 0}, "on_each_pair's_order": {"agree": 3, "disagree": 0}, "mean_difference": 0.0423, "mean_absolute_difference_as_percent_of_the_mean_size": 5.4, "mean_absolute_difference_in_changes_between_members_as_percent_of_their_mean_size": 10.2}, "PBEsol against r²SCAN+rVV10": {"on_each_member's_sign": {"agree": 3, "disagree": 0}, "on_each_pair's_order": {"agree": 3, "disagree": 0}, "mean_difference": -0.0163, "mean_absolute_difference_as_percent_of_the_mean_size": 8.1, "mean_absolute_difference_in_changes_between_members_as_percent_of_their_mean_size": 15.4}, "LDA against r²SCAN+rVV10": {"on_each_member's_sign": {"agree": 3, "disagree": 0}, "on_each_pair's_order": {"agree": 3, "disagree": 0}, "mean_difference": -0.134, "mean_absolute_difference_as_percent_of_the_mean_size": 14.7, "mean_absolute_difference_in_changes_between_members_as_percent_of_their_mean_size": 15.6}, "one-shot HSE06 against r²SCAN+rVV10": {"on_each_member's_sign": {"agree": 3, "disagree": 0}, "on_each_pair's_order": {"agree": 3, "disagree": 0}, "mean_difference": -0.0247, "mean_absolute_difference_as_percent_of_the_mean_size": 14.4, "mean_absolute_difference_in_changes_between_members_as_percent_of_their_mean_size": 29.9}}}, {"quantity": "the segregation energy from the second to the top layer, in eV for each atom of the first-named dopant", "methods_and_checks": ["Single points, in VASP unless another code is named, on r²SCAN+rVV10 structures that the learned potential PET-MAD searched, at 0 K with static nuclei. One-shot HSE06 is HSE06's energy and levels on r²SCAN+rVV10's orbitals, without self-consistency. Each member is in the lowest form that was found to keep its phase and its dopants' depth, and their sites in those needn't be alike. r²SCAN+rVV10's segregation energies, against 4 estimated from annealed surfaces (Y in ZrO2 and Al2O3, Ca in MgO and Mg in Al2O3): 143% off on average (our mark is 50%), and 3 are too large in size; 4 of 4 have the right sign. This missed our marks. Their trends across dopants, and the solution energies, are unchecked. A search with twice the effort, from another seed, found a lower form, by over 0.05 eV a cell, in 3 of 35 of the dopants' depths that keep their phase. The largest gain was 1.05 eV a cell, or 70% of their mean solution energy."], "members": [{"member": "monoclinic (P2₁/c), (-111)", "r²SCAN+rVV10": -2.893, "r²SCAN": -2.988, "PBEsol": -2.726, "LDA": -2.675, "one-shot HSE06": -3.034}, {"member": "monoclinic (P2₁/c), (001)", "note": "Its record lists doubts.", "r²SCAN+rVV10": -2.592, "r²SCAN": -2.493, "PBEsol": -2.234, "LDA": -2.461, "one-shot HSE06": -2.327}, {"member": "polar orthorhombic (Pca2₁), (100)", "note": "Its record lists doubts.", "r²SCAN+rVV10": -2.388, "r²SCAN": -2.288, "PBEsol": -1.979, "LDA": -2.054, "one-shot HSE06": -2.093}, {"member": "tetragonal (P4₂/nmc), (101)", "note": "The film leaves its phase with the dopants in the middle, so no value here counts from that. The undoped film may have such a lower form too, whether or not its own record has found one, so this doesn't show that the dopants cause it.", "r²SCAN+rVV10": -2.152, "r²SCAN": -2.098, "PBEsol": -1.916, "LDA": -2.034, "one-shot HSE06": -2.027}], "agreement": {"margin": 0.03, "all methods": {"on_each_member's_sign": {"agree": 4, "disagree": 0}, "on_each_pair's_order": {"agree": 5, "disagree": 0, "too_close_to_tell": 1}}, "r²SCAN against r²SCAN+rVV10": {"on_each_member's_sign": {"agree": 4, "disagree": 0}, "on_each_pair's_order": {"agree": 6, "disagree": 0}, "mean_difference": 0.0395, "mean_absolute_difference_as_percent_of_the_mean_size": 3.5, "mean_absolute_difference_in_changes_between_members_as_percent_of_their_mean_size": 26.0}, "PBEsol against r²SCAN+rVV10": {"on_each_member's_sign": {"agree": 4, "disagree": 0}, "on_each_pair's_order": {"agree": 6, "disagree": 0}, "mean_difference": 0.292, "mean_absolute_difference_as_percent_of_the_mean_size": 11.7, "mean_absolute_difference_in_changes_between_members_as_percent_of_their_mean_size": 34.9}, "LDA against r²SCAN+rVV10": {"on_each_member's_sign": {"agree": 4, "disagree": 0}, "on_each_pair's_order": {"agree": 5, "disagree": 0, "too_close_to_tell": 1}, "mean_difference": 0.2, "mean_absolute_difference_as_percent_of_the_mean_size": 8.0, "mean_absolute_difference_in_changes_between_members_as_percent_of_their_mean_size": 30.3}, "one-shot HSE06 against r²SCAN+rVV10": {"on_each_member's_sign": {"agree": 4, "disagree": 0}, "on_each_pair's_order": {"agree": 6, "disagree": 0}, "mean_difference": 0.136, "mean_absolute_difference_as_percent_of_the_mean_size": 8.2, "mean_absolute_difference_in_changes_between_members_as_percent_of_their_mean_size": 59.7}}}, {"quantity": "the solution energy in the middle, against the dopants' and the host's own compounds, in eV for each atom of the first-named dopant", "methods_and_checks": ["Single points, in VASP unless another code is named, on r²SCAN+rVV10 structures that the learned potential PET-MAD searched, at 0 K with static nuclei. One-shot HSE06 is HSE06's energy and levels on r²SCAN+rVV10's orbitals, without self-consistency. Each member is in the lowest form that was found to keep its phase and its dopants' depth, and their sites in those needn't be alike. r²SCAN+rVV10's segregation energies, against 4 estimated from annealed surfaces (Y in ZrO2 and Al2O3, Ca in MgO and Mg in Al2O3): 143% off on average (our mark is 50%), and 3 are too large in size; 4 of 4 have the right sign. This missed our marks. Their trends across dopants, and the solution energies, are unchecked. A search with twice the effort, from another seed, found a lower form, by over 0.05 eV a cell, in 3 of 35 of the dopants' depths that keep their phase. The largest gain was 1.05 eV a cell, or 70% of their mean solution energy."], "members": [{"member": "monoclinic (P2₁/c), (-111)", "r²SCAN+rVV10": 2.178, "r²SCAN": 2.186, "PBEsol": 1.946, "LDA": 1.891, "one-shot HSE06": 2.146}, {"member": "monoclinic (P2₁/c), (001)", "note": "Its record lists doubts.", "r²SCAN+rVV10": 2.299, "r²SCAN": 2.304, "PBEsol": 2.067, "LDA": 2.05, "one-shot HSE06": 2.275}, {"member": "polar orthorhombic (Pca2₁), (001), with 2 × (OH⁻ added on the polarisation's positive face and H⁺ added on its negative one)", "note": "Its record lists doubts. Its top is the polarisation's negative face.", "r²SCAN+rVV10": 0.643, "r²SCAN": 0.581, "PBEsol": 0.407, "LDA": 0.331, "one-shot HSE06": 0.458}, {"member": "polar orthorhombic (Pca2₁), (100)", "note": "Its record lists doubts.", "r²SCAN+rVV10": 1.759, "r²SCAN": 1.761, "PBEsol": 1.482, "LDA": 1.408, "one-shot HSE06": 1.76}, {"member": "tetragonal (P4₂/nmc), (101)", "note": "The film leaves its phase with the dopants in the middle, so no value here counts from that. The undoped film may have such a lower form too, whether or not its own record has found one, so this doesn't show that the dopants cause it."}], "agreement": {"margin": 0.03, "all methods": {"on_each_member's_sign": {"agree": 4, "disagree": 0}, "on_each_pair's_order": {"agree": 6, "disagree": 0}}, "r²SCAN against r²SCAN+rVV10": {"on_each_member's_sign": {"agree": 4, "disagree": 0}, "on_each_pair's_order": {"agree": 6, "disagree": 0}, "mean_difference": -0.0118, "mean_absolute_difference_as_percent_of_the_mean_size": 1.1, "mean_absolute_difference_in_changes_between_members_as_percent_of_their_mean_size": 4.0}, "PBEsol against r²SCAN+rVV10": {"on_each_member's_sign": {"agree": 4, "disagree": 0}, "on_each_pair's_order": {"agree": 6, "disagree": 0}, "mean_difference": -0.244, "mean_absolute_difference_as_percent_of_the_mean_size": 14.2, "mean_absolute_difference_in_changes_between_members_as_percent_of_their_mean_size": 2.6}, "LDA against r²SCAN+rVV10": {"on_each_member's_sign": {"agree": 4, "disagree": 0}, "on_each_pair's_order": {"agree": 6, "disagree": 0}, "mean_difference": -0.3, "mean_absolute_difference_as_percent_of_the_mean_size": 17.4, "mean_absolute_difference_in_changes_between_members_as_percent_of_their_mean_size": 6.1}, "one-shot HSE06 against r²SCAN+rVV10": {"on_each_member's_sign": {"agree": 4, "disagree": 0}, "on_each_pair's_order": {"agree": 6, "disagree": 0}, "mean_difference": -0.06, "mean_absolute_difference_as_percent_of_the_mean_size": 3.5, "mean_absolute_difference_in_changes_between_members_as_percent_of_their_mean_size": 10.5}}}, {"quantity": "the solution energy in the top layer, against the dopants' and the host's own compounds, in eV for each atom of the first-named dopant", "methods_and_checks": ["Single points, in VASP unless another code is named, on r²SCAN+rVV10 structures that the learned potential PET-MAD searched, at 0 K with static nuclei. One-shot HSE06 is HSE06's energy and levels on r²SCAN+rVV10's orbitals, without self-consistency. Each member is in the lowest form that was found to keep its phase and its dopants' depth, and their sites in those needn't be alike. r²SCAN+rVV10's segregation energies, against 4 estimated from annealed surfaces (Y in ZrO2 and Al2O3, Ca in MgO and Mg in Al2O3): 143% off on average (our mark is 50%), and 3 are too large in size; 4 of 4 have the right sign. This missed our marks. Their trends across dopants, and the solution energies, are unchecked. A search with twice the effort, from another seed, found a lower form, by over 0.05 eV a cell, in 3 of 35 of the dopants' depths that keep their phase. The largest gain was 1.05 eV a cell, or 70% of their mean solution energy."], "members": [{"member": "monoclinic (P2₁/c), (-111)", "r²SCAN+rVV10": -1.147, "r²SCAN": -1.126, "PBEsol": -1.125, "LDA": -1.244, "one-shot HSE06": -1.16}, {"member": "monoclinic (P2₁/c), (001)", "note": "Its record lists doubts.", "r²SCAN+rVV10": -1.876, "r²SCAN": -1.744, "PBEsol": -1.797, "LDA": -2.161, "one-shot HSE06": -1.686}, {"member": "polar orthorhombic (Pca2₁), (001), with 2 × (OH⁻ added on the polarisation's positive face and H⁺ added on its negative one)", "note": "Its record lists doubts. Its top is the polarisation's negative face.", "r²SCAN+rVV10": -2.253, "r²SCAN": -2.244, "PBEsol": -2.177, "LDA": -2.342, "one-shot HSE06": -2.266}, {"member": "polar orthorhombic (Pca2₁), (100)", "note": "Its record lists doubts.", "r²SCAN+rVV10": -1.352, "r²SCAN": -1.26, "PBEsol": -1.309, "LDA": -1.577, "one-shot HSE06": -1.24}, {"member": "tetragonal (P4₂/nmc), (101)", "note": "The film leaves its phase with the dopants in the middle, so no value here counts from that. The undoped film may have such a lower form too, whether or not its own record has found one, so this doesn't show that the dopants cause it.", "r²SCAN+rVV10": -2.018, "r²SCAN": -2.047, "PBEsol": -1.997, "LDA": -2.121, "one-shot HSE06": -2.137}], "agreement": {"margin": 0.03, "all methods": {"on_each_member's_sign": {"agree": 5, "disagree": 0}, "on_each_pair's_order": {"agree": 9, "disagree": 1}}, "r²SCAN against r²SCAN+rVV10": {"on_each_member's_sign": {"agree": 5, "disagree": 0}, "on_each_pair's_order": {"agree": 10, "disagree": 0}, "mean_difference": 0.045, "mean_absolute_difference_as_percent_of_the_mean_size": 3.3, "mean_absolute_difference_in_changes_between_members_as_percent_of_their_mean_size": 14.1}, "PBEsol against r²SCAN+rVV10": {"on_each_member's_sign": {"agree": 5, "disagree": 0}, "on_each_pair's_order": {"agree": 10, "disagree": 0}, "mean_difference": 0.0482, "mean_absolute_difference_as_percent_of_the_mean_size": 2.8, "mean_absolute_difference_in_changes_between_members_as_percent_of_their_mean_size": 5.9}, "LDA against r²SCAN+rVV10": {"on_each_member's_sign": {"agree": 5, "disagree": 0}, "on_each_pair's_order": {"agree": 9, "disagree": 1}, "mean_difference": -0.16, "mean_absolute_difference_as_percent_of_the_mean_size": 9.2, "mean_absolute_difference_in_changes_between_members_as_percent_of_their_mean_size": 18.1}, "one-shot HSE06 against r²SCAN+rVV10": {"on_each_member's_sign": {"agree": 5, "disagree": 0}, "on_each_pair's_order": {"agree": 10, "disagree": 0}, "mean_difference": 0.0314, "mean_absolute_difference_as_percent_of_the_mean_size": 5.2, "mean_absolute_difference_in_changes_between_members_as_percent_of_their_mean_size": 25.8}}}, {"quantity": "the change in the top's vacuum level over the bottom's, with the dopants in the top layer, in eV", "methods_and_checks": [{"for": ["monoclinic (P2₁/c), (-111)", "monoclinic (P2₁/c), (001)", "polar orthorhombic (Pca2₁), (100)", "tetragonal (P4₂/nmc), (101)"], "about": "Single points, in VASP unless another code is named, on r²SCAN+rVV10 structures that the learned potential PET-MAD searched, at 0 K with static nuclei. One-shot HSE06 is HSE06's energy and levels on r²SCAN+rVV10's orbitals, without self-consistency. Each member is in the lowest form that was found to keep its phase and its dopants' depth, and their sites in those needn't be alike. It hasn't been checked against measurements. A search with twice the effort, from another seed, found a lower form, by over 0.05 eV a cell, in 3 of 35 of the dopants' depths that keep their phase. The largest gain was 1.05 eV a cell, or 70% of their mean solution energy. A doped film often has several nearly tied forms, and which is lowest can change the vacuum's step by 1 eV, or as much as its whole size."}, {"for": ["polar orthorhombic (Pca2₁), (001), with 2 × (OH⁻ added on the polarisation's positive face and H⁺ added on its negative one)"], "about": "Single points, in VASP unless another code is named, on r²SCAN+rVV10 structures that the learned potential PET-MAD searched, at 0 K with static nuclei. One-shot HSE06 is HSE06's energy and levels on r²SCAN+rVV10's orbitals, without self-consistency. Each member is in the lowest form that was found to keep its phase and its dopants' depth, and their sites in those needn't be alike. It hasn't been checked against measurements. A search with twice the effort, from another seed, found a lower form, by over 0.05 eV a cell, in 3 of 35 of the dopants' depths that keep their phase. The largest gain was 1.05 eV a cell, or 70% of their mean solution energy. With hydrogen on the faces, the levels depend on which of several nearly tied arrangements is lowest. In 33 of our first 94 watered films with several forms, those within 0.1 eV of each other differed by over 0.5 eV in the vacuum's step, and by up to 1.9 eV, or 30% of an ionisation energy. A doped film often has several nearly tied forms, and which is lowest can change the vacuum's step by 1 eV, or as much as its whole size."}], "members": [{"member": "monoclinic (P2₁/c), (-111)", "r²SCAN+rVV10": -1.91, "r²SCAN": -1.92, "LDA": -1.87}, {"member": "monoclinic (P2₁/c), (001)", "note": "Its record lists doubts. "}, {"member": "polar orthorhombic (Pca2₁), (001), with 2 × (OH⁻ added on the polarisation's positive face and H⁺ added on its negative one)", "note": "Its record lists doubts. Its top is the polarisation's negative face.", "r²SCAN+rVV10": 0.57, "r²SCAN": 0.57, "PBEsol": 0.55, "LDA": 0.57}, {"member": "polar orthorhombic (Pca2₁), (100)", "note": "Its record lists doubts.", "r²SCAN+rVV10": -1.96, "r²SCAN": -1.96, "PBEsol": -1.87, "LDA": -1.87}, {"member": "tetragonal (P4₂/nmc), (101)", "note": "The film leaves its phase with the dopants in the middle, so no value here counts from that. The undoped film may have such a lower form too, whether or not its own record has found one, so this doesn't show that the dopants cause it.", "r²SCAN+rVV10": -1.28, "r²SCAN": -1.28, "PBEsol": -1.25, "LDA": -1.27}]}]}